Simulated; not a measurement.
{"formula": "InAlP2", "space_group": "P-4m2", "property": "point defect", "of": {"defect": "P on In's site"}, "method": {"name": "HSE06 supercell at one k-point, with the atoms relaxed from where r²SCAN left them after a search in PBEsol, and corrected for its size, with r²SCAN's changes of energy in a larger supercell of 96 atoms", "program": "VASP 6.6.1, with our DFT code for the band gap and the permittivities, and pydefect 0.10.1 for the correction", "known_error": "This sort of defect wasn't checked systematically, but donors' levels deeper than 0.1 eV were 0.3 eV from measured ones on average, and anion vacancies' 0.5 eV; those tests had no larger supercell and no relaxation in the hybrid."}, "notes": ["Only the nearest neighbours are listed, so longer bonds may be left out.", "The remaining notes are on the crystal's structure and ground state.", "The gap in r²SCAN is typically 20 to 30% too narrow, by our tests."], "caution": "Some of these results are doubtful; see the notes after them.", "structure": {"cell": {"a": 4.017, "c": 5.693}, "sites": [["In", "1a", 0, 0, 0], ["Al", "1c", 0.5, 0.5, 0.5], ["P", "2g", 0, 0.5, 0.2725]], "relaxed_in": "r²SCAN", "starting_structure": "a calculated one, made by putting other elements into a structure from the Materials Project or the Crystallography Open Database and relaxing it with the learned potential PET-OMat"}, "values": {"host_band_gap_eV": 2.27, "stable_charges": [2, 1, 0, -1, -2], "transition_levels": [{"charges": "+2/+1", "above_valence_band_eV": 1.08, "below_conduction_band_eV": 1.19}, {"charges": "+1/0", "above_valence_band_eV": 1.35, "below_conduction_band_eV": 0.92}, {"charges": "0/-1", "above_valence_band_eV": 1.79, "below_conduction_band_eV": 0.48}, {"charges": "-1/-2", "above_valence_band_eV": 2.19, "below_conduction_band_eV": 0.08}], "capture_of_a_carrier": {"charge_before": 2, "captures": "electron", "zero_phonon_line_eV": 1.19, "relaxation_energy_eV": 0.27, "mean_phonon_energy_meV": 35, "huang_rhys_factor": 7.6, "classical_barrier_to_nonradiative_capture_eV": 0.8, "emission_peak_if_radiative_eV": 0.92, "emission_width_at_300_K_eV": 0.3}}, "ground_state": {"method": "r²SCAN", "program": "our DFT code", "energy_above_hull_meV_per_atom": 14, "magnetic_order": "none"}, "notes_on_the_results": {"notes": ["Charges from +2 to −2 were calculated, in a supercell of 48 atoms whose images lie 10.6 Å apart. There, at one mean-value k-point, away from Γ, VASP relaxed 16 defect structures with PBEsol, and then, with r²SCAN, the best at each charge that the defect held. A relaxation stops, often at its first step in the second functional, once it is predicted to gain under 4 meV more in the first or 8 meV in the second, and that gain is counted. One that runs out of steps may have up to 50 meV left. The size correction (after Kumagai and Oba) uses a static permittivity of 10.9.", "VASP then relaxed the perfect cell and five of the defect's structures in HSE06, on the same lattice. The perfect cell's atoms hardly moved. The valence-band top is the perfect cell's highest level, moved by r²SCAN's step from its k-point to the true top, and the gap of 2.3 eV is HSE06's by our DFT code.", "With r²SCAN, VASP also relaxed the states that are stable or nearly so in a larger supercell, of 96 atoms whose images lie 13.9 Å apart, and corrected them likewise. That changed their energies by −0.02 eV at +2, 0.00 eV at +1, +0.03 eV at 0, −0.03 eV at −1 and −0.04 eV at −2. HSE06 wasn't run in that cell, and its energies at those charges are given the same changes.", "As the Fermi level rises through the gap, the defect's charge goes from +2 to +1, then 0, then −1, then −2. (+2/+1) lies 1.08 eV above the valence-band top and 1.19 eV below the conduction-band bottom. (+1/0) lies 1.35 eV above the valence-band top and 0.92 eV below the conduction-band bottom. (0/−1) lies 1.79 eV above the valence-band top and 0.48 eV below the conduction-band bottom. (−1/−2) lies 2.19 eV above the valence-band top and 0.08 eV below the conduction-band bottom.", "Counting from the valence-band top, the study from r²SCAN's energies, in the same gap, has (+2/+1) at 0.97 eV; (+1/0) at 1.30 eV; (0/−1) at 1.80 eV; (−1/−2) at 2.21 eV.", "At a charge of +2, it has 4 P at 2.26 Å, where In had 4 P at 2.54 Å. At a charge of +1, with one unpaired electron and 80% of the atoms' spin on five P, it has 4 P at 2.32 to 2.37 Å, where In had 4 P at 2.54 Å. At a charge of 0, it has 4 P at 2.38 to 2.46 Å, where In had 4 P at 2.54 Å. At a charge of −1, with one unpaired electron and 71% of the atoms' spin on two P, it has 3 P at 2.22 to 2.58 Å, where In had 4 P at 2.54 Å (of which 1 P is now 3.45 Å away), and lies 1.2 Å off the site. At a charge of −2, it has 2 P at 2.21 Å, where In had 4 P at 2.54 Å (of which 2 P are now 2.83 to 3.30 Å away), and lies 1.0 Å off the site.", "The defect's own relaxation in HSE06 gained 0.01 eV at +2, 0.00 eV at +1, 0.00 eV at 0, 0.02 eV at −1 and 0.02 eV at −2.", "At a charge of +2 the defect can capture an electron from the conduction-band bottom, which frees 1.19 eV. The atoms then move, by 1.7 amu^½ Å in mass-weighted distance, and give 0.27 eV to phonons, so the emission peaks at 0.92 eV. Of that relaxation, 0.05 eV is the correction for the cell's size, mostly for the ions' polarisation beyond it. The motion and its forces are only those within the cell. By the forces that set off that motion, the phonons' mean energy is 35 meV, and so the Huang–Rhys factor is 7.6. That makes the band 0.23 eV wide at half its height in the cold, and 0.30 eV at 300 K. The two states' parabolas cross 0.80 eV up, which is the classical barrier to capture without light. Any error in HSE06's gap passes into these energies. Stiff modes rule the phonons' mean energy, so the Huang–Rhys factor is a lower bound. In our one test, HSE06 put the emission of C in GaN 0.6 eV too low.", "That near the conduction-band bottom, and at so high a charge, (−1/−2) may not lie in the gap at all, given the error of the correction for the cell's size.", "The remaining notes are on the crystal's structure and ground state.", "Another structure of this formula, one from Alexandria in space group I-42d, lies 14 meV per atom below the crystal."]}, "run_times": {"this_property": ["Our DFT code, r²SCAN single point (4 atoms, 96 k-points): 8 s on 4 vCPUs (Intel Xeon Platinum 8259CL).", "Our DFT code, HSE06 single point with band energies (4 atoms, 108 k-points, bands at 2 k-points): 9 s on 16 vCPUs (AMD EPYC).", "Our DFT code, r²SCAN single point with band energies (4 atoms, 245 k-points, bands at 4 k-points): 7 s on 4 vCPUs (AMD EPYC 7R43).", "Our DFT code, r²SCAN DFPT Γ-point phonons, permittivity and Born charges with their ground state (4 atoms, 150 k-points, 700-point k-mesh for the density and further k-points of its own for the field's response): 51 s on 4 vCPUs (Intel Xeon).", "pydefect, finite-size charge corrections, 25 runs: 2 to 3 s each on 4 vCPUs, summing to 52 s.", "Its runs, timed or not, include those on the perfect crystal, and the semilocal search for the defect's structures."]}}